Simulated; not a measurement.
{"formula": "MgV2O6", "space_group": "C2/m", "property": "lattice thermal conductivity", "of": {"temperature_K": 600}, "method": {"name": "the phonons' Boltzmann equation with three-phonon, four-phonon and isotope scattering, and wave-like tunnelling between branches, on forces from r²SCAN+rVV10", "program": "The DFT code, phono3py 4.13 and FourPhonon 1.3, with our own scripts for the force constants", "known_error": "In our test of r²SCAN near 300 K on 7 crystals with such strongly damped phonons, it was typically a factor of 1.4 from the measured value, and mostly too low."}, "notes": ["The crystal is taken as perfectly ordered, and any mixing of its elements on one kind of site, as in a solid solution, would usually lower the conductivity, and greatly if their masses differ widely.", "The conductivity is a mean over directions, for the perfect lattice as it is at 0 K, whether or not that survives to this temperature.", "The force constants were fitted to the forces in 158 randomly displaced supercells, with Born charges found by perturbation theory with r²SCAN.", "The strongest bonds set the cubic forces' share, which says little of a loosely held atom.", "The carriers' medians are weighted by the heat that each mode carries, and that of the free path needn't be the product of the other two. These medians follow whichever modes still carry the heat, so more scattering can raise them.", "The carriers' speed along a direction is only its part that way, and the figures that name no direction are of the mean.", "Branches are counted from the lowest at each wavevector.", "The phonons' mesh has 1,050 wavevectors, and a listed mode's share of the heat is that of all its equivalent wavevectors together. The modes nearest Γ also stand for the longer waves that the mesh misses, so their shares, and those of the lowest frequencies, depend on the mesh. The four-phonon rates are sampled at random, so the lifetime and share of a mode that is scattered mostly that way can be far off.", "Tunnelling between branches is in the conductivity, and is left out of the shares of the heat and of the medians.", "An element's sites are numbered in the order in which the structure lists them.", "Wavevectors q are in the reciprocal axes of the conventional cell.", "The remaining notes are on the crystal's structure and ground state.", "A crystal with this formula and space group has been made, but this one began from another, predicted structure, and needn't have the same arrangement of atoms.", "In our tests on thirteen oxides of pentavalent V, the gap in r²SCAN was from 13% narrower than the measured one to 30% wider, and more often wider."], "caution": "Some of these results are doubtful; see the notes after them.", "values": {"conductivity_W_per_m_K": 4.2, "conductivity_by_axis_W_per_m_K": {"a": 3.9, "b": 6.3, "c": 2.5}, "principal_conductivities_W_per_m_K": [2.1, 4.1, 6.3], "isotopically_pure_conductivity_W_per_m_K": 4.2, "conductivity_in_100_nm_grains_W_per_m_K": 3.8, "conductivity_by_axis_within_one_100_nm_grain_W_per_m_K": {"a": 3.4, "b": 5.8, "c": 2.3}, "frequency_below_which_heat_is_carried_in_100_nm_grains_cm-1": {"50%": 129, "90%": 741}, "percent_of_heat_by_the_lowest_three_branches_in_100_nm_grains": 50, "lattice_thermal_diffusivity_mm2_per_s": 1.4, "isochoric_heat_capacity_MJ_per_m3_K": 3.01, "heat_carriers": {"median_free_path_nm": 4.0, "median_speed_km_per_s": 3.4, "median_lifetime_ps": 1.1, "percent_of_heat_capacity_that_carries_half_the_heat": 3.6}, "heat_carriers_along_the_best_direction": {"median_speed_km_per_s": 3.0, "median_lifetime_ps": 0.89, "percent_of_heat_capacity_that_carries_half_the_heat": 3.3}, "heat_carriers_along_the_worst_direction": {"median_speed_km_per_s": 1.9, "median_lifetime_ps": 1.2, "percent_of_heat_capacity_that_carries_half_the_heat": 1.4}, "frequency_below_which_heat_is_carried_cm-1": {"50%": 111, "90%": 725}, "percent_of_heat_by_frequency_cm-1": {"0 to 100": 46, "100 to 200": 21, "200 to 300": 9, "300 to 400": 6, "400 to 500": 1, "500 to 600": 1, "600 to 700": 5, "700 to 800": 5, "800 to 900": 3, "over 900": 4}, "percent_of_heat_by_branch": {"1": 17, "2": 21, "3": 18, "4": 4, "5": 3, "6": 3, "7 to 27": 35}, "modes_that_carry_the_most_heat": [{"branch": 3, "at": "q = (1/5, 0, 0)", "equivalent_wavevectors": 2, "frequency_cm-1": 39, "speed_km_per_s": 5.8, "lifetime_ps": 13, "percent_of_heat": 1.6}, {"branch": 2, "at": "q = (1/5, 0, 0)", "equivalent_wavevectors": 2, "frequency_cm-1": 22, "speed_km_per_s": 3.8, "lifetime_ps": 25, "percent_of_heat": 1.4}, {"branch": 3, "at": "q = (1/5, 1/15, 0)", "equivalent_wavevectors": 4, "frequency_cm-1": 63, "speed_km_per_s": 7.0, "lifetime_ps": 3.9, "percent_of_heat": 1.3}, {"branch": 1, "at": "q = (0, 1/15, 0)", "equivalent_wavevectors": 2, "frequency_cm-1": 15, "speed_km_per_s": 2.3, "lifetime_ps": 54, "percent_of_heat": 1.1}, {"branch": 3, "at": "q = (0, 1/15, 0)", "equivalent_wavevectors": 2, "frequency_cm-1": 52, "speed_km_per_s": 7.1, "lifetime_ps": 5.4, "percent_of_heat": 1.1}, {"branch": 3, "at": "q = (0, 0, 1/7)", "equivalent_wavevectors": 2, "frequency_cm-1": 25, "speed_km_per_s": 4.1, "lifetime_ps": 17, "percent_of_heat": 1.1}, {"branch": 2, "at": "q = (1/5, 1/15, −1/7)", "equivalent_wavevectors": 4, "frequency_cm-1": 34, "speed_km_per_s": 4.2, "lifetime_ps": 9.8, "percent_of_heat": 1.1}, {"branch": 3, "at": "q = (1/5, 1/15, 1/7)", "equivalent_wavevectors": 4, "frequency_cm-1": 60, "speed_km_per_s": 6.6, "lifetime_ps": 3.9, "percent_of_heat": 0.9}], "heat_capacity_weighted_anharmonic_linewidth_percent_of_frequency": 4.3, "cubic_forces_at_classical_thermal_displacements_percent_of_harmonic": 21, "four_phonon_percent_of_heat_carrying_phonons_scattering": 20, "tunnelling_percent_of_conductivity": 14}, "structure": {"cell": {"a": 10.234, "b": 3.146, "c": 6.967, "beta": 98.91}, "sites": [["Mg", "2a", 0, 0, 0], ["V", "4i", 0.3224, 0, 0.3064], ["O", "4i", 0.1845, 0, 0.1567], ["O", "4i", 0.1591, 0, 0.567], ["O", "4i", 0.444, 0, 0.1694]], "relaxed_in": "r²SCAN+rVV10", "starting_structure": "a calculated one from the Alexandria database"}, "ground_state": {"method": "r²SCAN+rVV10", "program": "dft", "energy_above_hull_meV_per_atom": 24, "magnetic_order": "none"}, "notes_on_the_results": {"notes": ["The direction of the lowest principal value lies 19° from the normal to a and b.", "The conductivity would be 29% higher without four-phonon scattering, and 4% lower in the relaxation-time approximation.", "Our own correction for the longest sound waves, which phono3py's mesh samples poorly, gives 6% of the conductivity.", "The grains' walls are taken to scatter every phonon. The conductivity in grains includes 0.58 W/(m K) of tunnelling, which was calculated again with the walls' scattering added to the modes' widths. The values by axis within one grain include tunnelling.", "Tunnelling isn't calculated again for the mean values without four-phonon scattering and with one isotope of each element, but is held at 0.58 W/(m K).", "By the fitted force constants, the lowest optical mode at Γ is 134 cm⁻¹, moving the atoms mostly along b, with 57% of its kinetic energy on V and 43% on O (25% on O1 and 13% on O2); and the lowest mode of the waves that double the cell, at q = (0, 0, 1/2), is 44 cm⁻¹, moving the atoms mostly along a, with 45% of its kinetic energy on O (20% on O3 and 19% on O1), 44% on V and 12% on Mg. A mode can be low because its atoms are heavy, so these shares needn't show which atom is held most loosely.", "At 600 K its phonons are strongly damped. Heat then also shifts their frequencies, which is left out, and can change the value by a third or more.", "A separate calculation of its harmonic spectrum, by frozen waves, found no imaginary mode at its own wavevectors.", "The remaining notes are on the crystal's structure and ground state.", "The crystal lies 24 meV per atom above another structure of this formula, one from the Materials Project in space group Pbcn."]}, "run_times": {"this_property": ["Drawing of randomly displaced supercells: 1 s on 4 vCPUs (AMD EPYC).", "r²SCAN+rVV10 single point, 74 runs: from 5 s (45 atoms, 2×2×2 k-mesh) to 12 s (45 atoms, 12 k-points) on 16 vCPUs, summing to 10 min.", "r²SCAN+rVV10 single point, 88 runs: from 8 s (27 atoms, 2×2×2 k-mesh) to 18 s (45 atoms, 6 k-points) on 4 vCPUs (AMD EPYC), summing to 19 min.", "r²SCAN DFPT permittivity and Born charges with their ground state (9 atoms, 96 k-points, further k-points of its own for the field's response): 11 s on 16 vCPUs (AMD EPYC).", "phono3py and FourPhonon, phonon Boltzmann transport with three-phonon scattering and randomly sampled four-phonon processes, after a fit of force constants to given forces (9 atoms, 1,050 three-phonon q-points): 4.2 min on 16 vCPUs (Intel Xeon).", "Together these used 5.2 vCPU-hours."]}}